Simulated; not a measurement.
{"material": "amorphous SiO₂/largely crystalline HfO₂ with an oxide layer of 75% V and 25% Nb", "family": "dipole layers between amorphous silica and largely crystalline hafnia", "design": {"dopant": "V", "codopant": "Nb", "share": 25}, "added_cations_1e14_per_cm2": {"Nb": 1.81, "V": 5.44}, "method": "Learned potentials made this structure. NEP89 quenched the two films, and PET-MAD relaxed them, and then, with every mass set to 25 u, melted the middle of the stack at 5000 K, held it at 3200 K for 4.5 ps, cooled it to 1400 K in 9 ps and then to 100 K, and relaxed it. r²SCAN at 500 eV (PAW, Γ point, dipole correction) then relaxed it for up to 12 steps, towards 0.12 eV/Å. Atoms tagged 0 stayed where the potentials put them, and those tagged 2 moved as one body. The undoped stacks' and crystalline oxides' values were calculated beforehand in the DFT code, with the same PAW files. A threshold shift is the vacuum step of a blank, which is the same stack with a layer of HfO₂, less this stack's.", "check_against_measurements": "This method missed its check: for six elements, differences between mean shifts were 0.32 V off, where 0.25 was allowed and predicting no change gives 0.44. That supports a large change's direction, and not its size. The other quantities are unchecked. No measured shift was compared for Nb. No measured shift was compared for V.", "limits": "There is no silicon channel, gate metal or fixed charge, and the layer was put at the interface by hand. The potentials have no explicit long-range electrostatics. PET-MAD's energies favour large dipoles more than r²SCAN's do, so it probably exaggerates differences between layers. The slab's free faces can set its gap. The melt's height is fixed by an assumed volume for each oxide, which the added thickness mostly repeats.", "note": "This is one small glass. Its step scatters from glass to glass by 0.6 to 1.2 V, depending on the layer, so only the mean of many is a prediction. A state's shares are as the DFT code divides it among the atoms, and another division would give other shares.", "zero_of_the_shifts": "The blank only adds HfO₂ to HfO₂, which should shift nothing, yet its vacuum step lies 0.26 ± 0.05 V from that of the stack with no layer, for an unknown cause. So the zero of these shifts is unsure by about that much, and those from the blank were mostly more negative than the measured ones.", "threshold_shift_of_all_cells_V": {"mean": -0.271, "standard_error": 0.072, "cells": 125, "mean_from_the_stack_with_no_layer": -0.012}, "r2SCAN": {"vacuum_step_hafnia_less_silica_eV": -0.851, "slab_gap_eV": 1.828, "highest_filled_state_shares": {"O": 0.94, "Si": 0.0, "Hf": 0.05, "V": 0.01, "Nb": 0.0}, "lowest_empty_state_shares": {"O": 0.25, "Si": 0.0, "Hf": 0.01, "V": 0.73, "Nb": 0.02}, "threshold_shift_V": -0.566, "largest_force_left_eV_per_angstrom": 0.078, "dopants": {"Nb": {"effective_coordination_number": 4.52, "oxygen_bond_angstrom": 1.891, "share_of_its_oxygens_on_Si": 0.44, "share_of_its_oxygens_on_Hf": 0.22}, "V": {"effective_coordination_number": 4.19, "oxygen_bond_angstrom": 1.751, "share_of_its_oxygens_on_Si": 0.12, "share_of_its_oxygens_on_Hf": 0.56}}, "Si_O_Si_bridges": 44, "oxygens_on_one_Si": 8, "O_O_bonds": 0}, "structure_from_the_learned_potentials": {"cell_angstrom": [10.5, 10.5, 30.0], "elements": "O O O O O O Si O O O O O Si Si O O Si O O Si O O Si Si O O O Si O Si Si O O O O O Si O O O Si O O Si Si Si O Si Si Si Si Si O O Si Si O O O O O Si O O Si O O O O O O O Hf O Hf Hf O Hf Hf Hf O Hf O O O O O O O Hf Hf O Hf Hf O O O O Hf O O O Hf O O O O Hf O O O O O Hf O O O Hf Hf Hf O Hf O O O Hf Hf O O O O O O O O O O Hf Hf O O O Hf O O O V Nb O O O O V Nb O O O O V O O O O V O O V O O O O V", "tags": "1101110100001111010000111111010101100110101000101111100111111001100000012111212122221221212121112122112121121112211121111222212211221222212111221111111111111111111111111111", "positions_angstrom": [[7.775, 4.482, 11.4], [9.265, 8.476, 13.924], [5.738, 10.232, 6.338], [4.219, 6.864, 13.137], [3.133, 4.429, 12.982], [4.45, 1.738, 10.499], [6.43, 6.566, 7.566], [2.024, 7.822, 11.623], [1.25, 0.537, 7.451], [0.655, 1.933, 5.33], [3.642, 8.702, 6.776], [6.142, 5.999, 9.088], [7.408, 4.872, 12.963], [5.096, 6.728, 10.066], [10.072, 1.26, 9.101], [5.738, 10.305, 11.322], [0.728, 7.141, 7.967], [2.229, 1.969, 9.449], [9.621, 7.134, 5.42], [8.644, 1.46, 8.305], [10.139, 5.967, 7.724], [3.02, 0.403, 5.658], [4.421, 5.35, 12.584], [9.551, 8.8, 12.363], [7.71, 6.401, 13.454], [9.319, 2.445, 11.923], [9.889, 7.404, 11.61], [1.575, 4.882, 13.099], [0.461, 9.756, 5.225], [6.531, 9.012, 11.825], [0.999, 1.764, 8.487], [4.451, 5.565, 10.979], [2.16, 6.698, 7.314], [0.911, 7.156, 9.529], [6.736, 2.166, 11.774], [4.944, 6.432, 6.851], [1.363, 0.512, 5.834], [7.948, 2.469, 9.449], [8.129, 9.305, 11.739], [7.773, 0.113, 8.079], [3.401, 0.864, 9.648], [8.379, 9.39, 5.908], [8.329, 3.869, 13.864], [7.14, 9.61, 6.965], [4.124, 10.233, 6.715], [3.674, 7.267, 7.486], [4.622, 1.474, 13.17], [10.28, 2.947, 6.315], [0.825, 6.897, 11.086], [8.399, 7.298, 14.651], [1.969, 9.42, 11.797], [7.992, 2.878, 11.041], [0.516, 3.78, 13.551], [0.056, 8.493, 7.371], [9.87, 8.713, 5.918], [5.384, 1.324, 11.748], [0.382, 9.767, 12.12], [3.82, 7.395, 15.561], [5.789, 4.691, 13.145], [1.09, 5.419, 11.647], [9.848, 1.75, 14.578], [9.252, 5.818, 6.368], [8.962, 2.128, 6.853], [5.958, 7.782, 10.95], [9.618, 2.902, 13.485], [9.746, 4.379, 5.724], [3.961, 7.389, 9.082], [6.796, 8.162, 7.629], [7.65, 5.815, 6.773], [4.055, 0.388, 8.209], [0.745, 3.134, 7.631], [2.655, 10.194, 10.54], [5.182, 6.663, 23.245], [8.708, 1.732, 21.031], [5.02, 0.308, 19.158], [0.057, 1.697, 16.459], [5.182, 2.779, 24.718], [7.042, 8.079, 20.65], [3.432, 4.075, 24.348], [1.724, 0.431, 19.47], [1.682, 2.779, 24.72], [6.933, 9.326, 24.346], [10.432, 0.296, 22.96], [6.932, 2.825, 22.764], [3.264, 4.892, 15.948], [5.185, 8.031, 24.716], [5.182, 10.471, 24.77], [0.496, 7.481, 18.829], [3.43, 2.824, 22.763], [1.615, 5.733, 19.421], [3.432, 9.325, 24.346], [6.879, 6.167, 19.786], [6.93, 4.075, 24.348], [10.435, 3.167, 20.691], [3.294, 9.645, 19.061], [1.666, 4.242, 20.902], [3.432, 0.297, 22.956], [1.234, 0.05, 17.255], [8.68, 6.661, 23.246], [10.436, 8.076, 22.76], [3.457, 1.681, 19.09], [1.679, 9.487, 20.944], [10.432, 9.323, 24.347], [1.728, 1.709, 21.107], [3.433, 5.548, 22.959], [8.852, 6.938, 21.04], [5.112, 1.629, 21.092], [1.682, 6.661, 23.244], [0.042, 1.832, 19.182], [8.599, 9.489, 20.795], [8.621, 4.243, 21.068], [8.683, 8.03, 24.717], [8.682, 10.472, 24.775], [6.844, 2.779, 20.646], [7.625, 8.692, 18.655], [3.354, 6.84, 19.148], [10.433, 2.823, 22.766], [8.799, 0.528, 19.267], [10.403, 8.36, 20.67], [3.408, 3.048, 20.623], [5.668, 9.814, 17.438], [5.183, 1.412, 23.245], [3.433, 8.074, 22.761], [1.682, 5.221, 24.771], [5.182, 5.221, 24.773], [4.965, 5.561, 19.072], [1.682, 1.411, 23.248], [8.684, 2.78, 24.721], [5.646, 7.125, 17.776], [5.196, 4.114, 20.549], [8.678, 5.221, 24.774], [6.931, 5.547, 22.958], [1.633, 6.935, 21.104], [6.936, 8.076, 22.76], [1.682, 8.03, 24.715], [6.935, 0.299, 22.958], [1.683, 10.47, 24.773], [3.455, 8.27, 20.615], [10.431, 4.075, 24.35], [9.018, 0.899, 17.32], [5.074, 6.971, 21.13], [9.74, 3.589, 16.638], [8.684, 1.412, 23.249], [10.43, 5.547, 22.96], [2.993, 9.543, 13.067], [10.247, 4.747, 19.207], [8.307, 5.178, 19.562], [9.941, 5.338, 16.962], [9.67, 8.846, 16.699], [4.291, 2.277, 16.014], [5.384, 9.37, 20.484], [7.484, 3.85, 18.947], [6.607, 8.395, 17.309], [4.281, 8.546, 14.048], [7.306, 7.912, 15.698], [1.532, 7.909, 16.326], [8.583, 6.08, 17.971], [4.237, 10.075, 15.245], [3.488, 3.558, 17.02], [2.19, 1.315, 14.698], [1.922, 2.836, 17.039], [6.857, 1.236, 19.247], [10.46, 9.78, 19.148], [0.529, 8.886, 17.478], [1.324, 5.644, 17.206], [6.026, 8.842, 13.382], [3.788, 1.19, 14.743], [1.592, 6.106, 14.248], [5.086, 4.166, 17.64], [9.428, 6.27, 15.403], [3.093, 4.336, 18.913], [2.359, 6.478, 15.775]]}, "structure_after_r2SCAN": {"cell_angstrom": [10.5, 10.5, 30.0], "elements": "O O O O O O Si O O O O O Si Si O O Si O O Si O O Si Si O O O Si O Si Si O O O O O Si O O O Si O O Si Si Si O Si Si Si Si Si O O Si Si O O O O O Si O O Si O O O O O O O Hf O Hf Hf O Hf Hf Hf O Hf O O O O O O O Hf Hf O Hf Hf O O O O Hf O O O Hf O O O O Hf O O O O O Hf O O O Hf Hf Hf O Hf O O O Hf Hf O O O O O O O O O O Hf Hf O O O Hf O O O V Nb O O O O V Nb O O O O V O O O O V O O V O O O O V", "tags": "1101110100001111010000111111010101100110101000101111100111111001100000012111212122221221212121112122112121121112211121111222212211221222212111221111111111111111111111111111", "positions_angstrom": [[7.92, 4.531, 11.344], [9.313, 8.516, 13.91], [5.738, 10.232, 6.338], [4.383, 6.818, 13.175], [3.286, 4.36, 12.962], [4.492, 1.715, 10.488], [6.43, 6.566, 7.566], [2.198, 7.75, 11.544], [1.25, 0.537, 7.451], [0.655, 1.933, 5.33], [3.642, 8.702, 6.776], [6.142, 5.999, 9.088], [7.544, 4.884, 12.912], [5.103, 6.736, 10.061], [10.074, 1.247, 9.092], [5.999, 10.361, 11.217], [0.728, 7.141, 7.967], [2.229, 1.941, 9.462], [9.621, 7.134, 5.42], [8.644, 1.46, 8.305], [10.139, 5.967, 7.724], [3.02, 0.403, 5.658], [4.554, 5.316, 12.584], [9.67, 8.696, 12.343], [7.797, 6.424, 13.383], [9.388, 2.428, 11.858], [10.088, 7.237, 11.77], [1.726, 4.814, 12.992], [0.461, 9.756, 5.225], [6.654, 9.002, 11.75], [0.999, 1.764, 8.487], [4.504, 5.564, 10.985], [2.16, 6.698, 7.314], [0.869, 7.216, 9.532], [6.787, 2.279, 11.718], [4.944, 6.432, 6.851], [1.363, 0.512, 5.834], [7.979, 2.509, 9.409], [8.27, 9.125, 11.622], [7.773, 0.113, 8.079], [3.425, 0.86, 9.648], [8.379, 9.39, 5.908], [8.482, 3.892, 13.8], [7.14, 9.61, 6.965], [4.124, 10.233, 6.715], [3.674, 7.267, 7.486], [4.786, 1.4, 13.121], [10.28, 2.947, 6.315], [0.975, 6.823, 11.063], [8.464, 7.307, 14.596], [2.087, 9.34, 11.764], [8.076, 2.924, 10.992], [0.656, 3.724, 13.426], [0.056, 8.493, 7.371], [9.87, 8.713, 5.918], [5.513, 1.328, 11.679], [0.497, 9.656, 12.08], [3.852, 7.426, 15.547], [5.934, 4.66, 13.094], [1.328, 5.319, 11.495], [9.965, 1.747, 14.515], [9.252, 5.818, 6.368], [8.962, 2.128, 6.853], [5.956, 7.818, 10.905], [9.735, 2.888, 13.413], [9.746, 4.379, 5.724], [3.961, 7.389, 9.082], [6.796, 8.162, 7.629], [7.65, 5.815, 6.773], [4.055, 0.388, 8.209], [0.745, 3.134, 7.631], [2.742, 10.156, 10.527], [5.273, 6.612, 23.098], [8.822, 1.69, 20.87], [5.11, 0.302, 19.068], [0.116, 1.705, 16.422], [5.273, 2.728, 24.571], [7.139, 8.077, 20.523], [3.523, 4.024, 24.201], [1.814, 0.384, 19.312], [1.773, 2.728, 24.574], [7.024, 9.275, 24.199], [10.523, 0.245, 22.813], [7.023, 2.774, 22.617], [3.332, 4.887, 15.77], [5.276, 7.98, 24.569], [5.273, 10.42, 24.623], [0.563, 7.441, 18.677], [3.521, 2.773, 22.616], [1.714, 5.692, 19.285], [3.523, 9.274, 24.199], [6.968, 6.153, 19.708], [7.021, 4.024, 24.201], [10.532, 3.116, 20.538], [3.403, 9.619, 18.93], [1.758, 4.203, 20.76], [3.523, 0.246, 22.81], [1.292, 0.013, 17.131], [8.771, 6.61, 23.099], [10.527, 8.025, 22.613], [3.548, 1.656, 18.946], [1.774, 9.447, 20.795], [10.524, 9.272, 24.2], [1.8, 1.667, 20.949], [3.524, 5.497, 22.812], [8.958, 6.87, 20.878], [5.199, 1.59, 20.947], [1.773, 6.61, 23.097], [0.144, 1.816, 18.982], [8.704, 9.442, 20.729], [8.723, 4.199, 20.957], [8.774, 7.979, 24.57], [8.773, 10.421, 24.628], [6.946, 2.758, 20.506], [7.767, 8.773, 18.57], [3.433, 6.809, 19.01], [10.524, 2.772, 22.619], [8.866, 0.464, 19.13], [10.497, 8.314, 20.537], [3.494, 3.01, 20.484], [5.803, 9.856, 17.33], [5.274, 1.361, 23.099], [3.524, 8.023, 22.614], [1.773, 5.17, 24.624], [5.273, 5.17, 24.626], [5.072, 5.576, 18.98], [1.773, 1.36, 23.101], [8.774, 2.729, 24.574], [5.764, 7.212, 17.774], [5.286, 4.07, 20.398], [8.77, 5.17, 24.627], [7.022, 5.496, 22.812], [1.719, 6.894, 20.958], [7.027, 8.025, 22.614], [1.773, 7.978, 24.568], [7.026, 0.248, 22.811], [1.774, 10.42, 24.627], [3.543, 8.239, 20.478], [10.522, 4.024, 24.203], [9.058, 0.873, 17.199], [5.139, 6.922, 20.978], [9.807, 3.605, 16.548], [8.775, 1.362, 23.102], [10.521, 5.496, 22.813], [3.109, 9.46, 13.036], [10.331, 4.728, 19.085], [8.407, 5.182, 19.485], [10.018, 5.349, 16.89], [9.677, 8.816, 16.63], [4.419, 2.28, 15.951], [5.474, 9.34, 20.375], [7.559, 3.867, 18.84], [6.731, 8.444, 17.231], [4.418, 8.529, 14.024], [7.325, 7.893, 15.609], [1.496, 7.852, 16.162], [8.648, 6.091, 17.888], [4.374, 10.055, 15.215], [3.582, 3.584, 16.899], [2.36, 1.292, 14.578], [2.023, 2.832, 16.902], [6.946, 1.222, 19.123], [10.541, 9.745, 19.033], [0.574, 8.843, 17.343], [1.43, 5.601, 17.084], [6.137, 8.879, 13.303], [3.948, 1.17, 14.688], [1.682, 6.077, 14.095], [5.165, 4.271, 17.466], [9.494, 6.283, 15.337], [3.191, 4.287, 18.774], [2.417, 6.449, 15.647]]}, "run_times": ["melt and quench of 2 cells with the learned potential PET-MAD, 64 runs (172 atoms): 3,737 to 7,446 s each on 4 vCPUs (AMD EPYC, Intel Xeon).", "r²SCAN relaxation, 128 runs (172 atoms): 113 to 1,363 s each on 16 vCPUs (AMD EPYC, Intel Xeon).", "HSE06 single point, 4 runs (172 atoms): 660 to 1,230 s each on 16 vCPUs (AMD EPYC, Intel Xeon)."]}